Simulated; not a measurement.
{"formula": "Rh3Zn2Sn", "space_group": "P4/mmm", "property": "relaxed structure and formation energy", "method": {"name": "r²SCAN", "program": "dft", "known_error": "On alloys and other crystals with few anions or none in our tests, it missed measured formation enthalpies by 0.05 eV per atom and volumes by 1.5% on average. Its competing phases and elements may have used any of our builds. Put on one zero, their energies agreed within 0.13 meV per atom in nine of ten, but about one magnetic run in fifty ended in another state."}, "notes": ["A learned potential took the relaxation's first steps, and DFT finished it. No distortion of lower symmetry was looked for, except any that an order of spins or orbitals brings, so the crystal may be unstable against one.", "The values with spin–orbit coupling rest on a further run, with no atom moved. All the others leave it out.", "The hull is built from a list of measured and predicted phases of these elements, in the same method. Most of those were relaxed by a learned potential and then loosely by DFT, which in a few left the potential's cell as it was.", "In our tests the cohesive energies of 22 transition metals missed by 0.4 eV per atom on average, and a compound carries its elements' errors in proportion.", "The states at the Fermi level are averaged over about 0.1 eV.", "A label such as Rh1 counts that element's sites, in the structure's order.", "The formation energy is relative to fcc Rh, hcp Zn and grey Sn.", "r²SCAN puts grey tin, the reference for Sn, about 0.1 eV per atom too far below white tin, the metal (against the real difference in Mehl et al., arXiv:2010.07168). So a metal's formation energy can be about 0.1 eV too high for each Sn atom, as our fit to measured intermetallics also finds, with a wide scatter. That changes its energy above the hull only where elemental Sn is a competing phase."], "structure": {"cell": {"a": 3.097, "c": 9.013}, "sites": [["Rh", "1a", 0, 0, 0], ["Rh", "2g", 0, 0, 0.3265], ["Zn", "2h", 0.5, 0.5, 0.1534], ["Sn", "1d", 0.5, 0.5, 0.5]], "relaxed_in": "r²SCAN", "before_relaxation": {"source": "a calculated one from the Alexandria database", "space_group": "P4/mmm", "cell": {"a": 3.132, "c": 9.118}, "sites": [["Rh", "1a", 0, 0, 0], ["Rh", "2g", 0, 0, 0.3267], ["Zn", "2h", 0.5, 0.5, 0.1537], ["Sn", "1d", 0.5, 0.5, 0.5]]}}, "values": {"formation_energy_eV_per_atom": -0.47, "energy_above_hull_meV_per_atom": 73, "cohesive_energy_eV_per_atom": 4.22, "band_gap_eV": 0.0, "states_at_fermi_level_per_eV_per_atom": 0.24, "unenhanced_sommerfeld_coefficient_mJ_per_K2_per_mol_of_atoms": 0.58, "density_g_per_cm3": 10.73, "volume_Å3_per_atom": 14.4, "magnetic_order": "none", "formation_energy_with_spin_orbit_eV_per_atom": -0.467, "band_gap_with_spin_orbit_eV": 0.0, "states_at_fermi_level_with_spin_orbit_per_eV_per_atom": 0.24, "dimensions_of_bonding": 3, "is_polar": false, "nearest_neighbours_Å": {"Rh–Zn": 2.59, "Rh–Sn": 2.69}, "neighbours": {"Rh1": "8 Zn at 2.59 Å and 6 Rh (2 at 2.94 and 4 at 3.10 Å)", "Rh2": "4 Zn at 2.69 Å, 4 Sn at 2.69 Å and 6 Rh (1 at 2.94, 4 at 3.10 and 1 at 3.13 Å)", "Zn": "8 Rh (4 at 2.59 and 4 at 2.69 Å), 5 Zn (1 at 2.76 and 4 at 3.10 Å) and 1 Sn at 3.12 Å", "Sn": "8 Rh at 2.69 Å, 4 Sn at 3.10 Å and 2 Zn at 3.12 Å"}, "lowest_mixture_of_other_formulas": [{"formula": "Rh4Zn3Sn", "space_group": "P4/mmm", "share_of_atoms": 0.667, "formation_energy_eV_per_atom": -0.525, "structure_is_from": "OQMD"}, {"formula": "Rh2ZnSn", "space_group": "Fm-3m", "share_of_atoms": 0.333, "formation_energy_eV_per_atom": -0.52, "structure_is_from": "the Materials Project"}], "energy_above_that_mixture_meV_per_atom": 53}, "notes_on_the_results": {"notes": ["The crystal lies 73 meV per atom above another structure of this formula, one built by analogy with a form of ScRh₃Zn₂, in space group P-3m1. That structure has a formation energy of −0.543 eV per atom and 14.4 Å³ per atom, and is listed with 6 atoms in its primitive cell. On its own mesh of k-points, that structure's gap is zero in r²SCAN.", "No lower state came from starting with parallel spins."]}, "run_times": {"relaxation_and_ground_state": ["The learned potential PET-MAD, first guess at the structure, which DFT may not use (6 atoms): 9 s on 4 vCPUs (AMD EPYC).", "r²SCAN single point, 5 runs (6 atoms): from 10 s (384 k-points, light settings) to 15 s (968 k-points) on 4 vCPUs (Intel Xeon), summing to 60 s.", "r²SCAN relaxation (6 atoms, 432 k-points, 5 steps): 15 s on 4 vCPUs (Intel Xeon).", "r²SCAN single point with band energies (6 atoms, 486 k-points, bands at 234 k-points): 26 s on 4 vCPUs (Intel Xeon).", "r²SCAN single point with density of states (6 atoms, 200 k-points, 1,600-point k-mesh for the density of states): 19 s on 4 vCPUs (Intel Xeon).", "r²SCAN+SOC single point with density of states (6 atoms, 200 k-points, 1,600-point k-mesh for the density of states): 12 s on 16 vCPUs (Intel Xeon).", "Together these used 12 vCPU-minutes."]}}